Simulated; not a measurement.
{"material": "amorphous SiO₂/largely crystalline HfO₂ with an oxide layer of 50% Gd and 50% La", "family": "dipole layers between amorphous silica and largely crystalline hafnia", "design": {"dopant": "La", "codopant": "Gd", "share": 50}, "added_cations_1e14_per_cm2": {"Gd": 3.63, "La": 3.63}, "method": "Learned potentials made this structure. NEP89 quenched the two films, and PET-MAD relaxed them, and then, with every mass set to 25 u, melted the middle of the stack at 5000 K, held it at 3200 K for 4.5 ps, cooled it to 1400 K in 9 ps and then to 100 K, and relaxed it. r²SCAN in VASP at 420 eV (PAW, Γ point, dipole correction) then relaxed it for up to 12 steps, towards 0.12 eV/Å. Atoms tagged 0 stayed where the potentials put them, and those tagged 2 moved as one body. A threshold shift is the vacuum step of a blank, which is the same stack with a layer of HfO₂, less this stack's. The learned potential is poor for open 4f shells, so it melted Y in place of Gd, and only the DFT relaxation tells the two apart. There Gd is trivalent, with its 4f electrons held in the core, so their levels are left out of the gap. Our DFT code has no PAW file of Eu, Gd or Yb with 4f in the core, so VASP calculated these cells. The undoped ones are our DFT code's.", "check_against_measurements": "This method missed its check: for six elements, differences between mean shifts were 0.32 V off, where 0.25 was allowed and predicting no change gives 0.44. That supports a large change's direction, and not its size. The other quantities are unchecked. Measured with Gd alone, in other stacks: about −0.35 V from a cap of unknown dose, though +0.11 V without the gate's silicon overlayer (Caraveo-Frescas et al., Applied Physics Letters, 2012).", "limits": "There is no silicon channel, gate metal or fixed charge, and the layer was put at the interface by hand. The potentials have no explicit long-range electrostatics. PET-MAD's energies favour large dipoles more than r²SCAN's do, so it probably exaggerates differences between layers. The slab's free faces can set its gap. The melt's height is fixed by an assumed volume for each oxide, which the added thickness mostly repeats.", "note": "This is one small glass. Its step scatters from glass to glass by 0.6 to 1.2 V, depending on the layer, so only the mean of many is a prediction. A state's shares are of its weight inside VASP's PAW spheres, and another division would give other shares.", "zero_of_the_shifts": "The blank only adds HfO₂ to HfO₂, which should shift nothing, yet its vacuum step lies 0.26 ± 0.05 V from that of the stack with no layer, for an unknown cause. So the zero of these shifts is unsure by about that much, and those from the blank were mostly more negative than the measured ones.", "threshold_shift_of_all_cells_V": {"mean": -0.617, "standard_error": 0.077, "cells": 128, "mean_from_the_stack_with_no_layer": -0.352}, "r2SCAN": {"vacuum_step_hafnia_less_silica_eV": -0.572, "slab_gap_eV": 4.088, "highest_filled_state_shares": {"O": 0.86, "Si": 0.0, "Hf": 0.06, "Gd": 0.06, "La": 0.02}, "lowest_empty_state_shares": {"O": 0.2, "Si": 0.0, "Hf": 0.78, "Gd": 0.01, "La": 0.02}, "threshold_shift_V": -1.103, "largest_force_left_eV_per_angstrom": 0.249, "dopants": {"Gd": {"effective_coordination_number": 5.42, "oxygen_bond_angstrom": 2.277, "share_of_its_oxygens_on_Si": 0.43, "share_of_its_oxygens_on_Hf": 0.65}, "La": {"effective_coordination_number": 5.21, "oxygen_bond_angstrom": 2.415, "share_of_its_oxygens_on_Si": 0.16, "share_of_its_oxygens_on_Hf": 0.84}}, "Si_O_Si_bridges": 43, "oxygens_on_one_Si": 10, "O_O_bonds": 0}, "structure_from_the_learned_potentials": {"cell_angstrom": [10.5, 10.5, 29.0], "elements": "O O O Si O O O Si Si Si O O O O Si O O O O O O O O O O Si Si O O O Si Si O Si O O Si O O O Si Si Si O Si O O Si O O O O O O O O Si O Si O O Si Si O Si O Si Si O Si O O O Hf O O Hf O O Hf O O O Hf O O Hf Hf Hf O O Hf Hf O O O Hf Hf O O O O O O O Hf O Hf Hf Hf O O O O O O O Hf O O Hf O O Hf O Hf O O O Hf Hf O Hf O O O O O O O O Hf Hf O O Gd O O Gd O O O O O La O O Gd O La Gd La La O", "tags": "10011101101011011000001010011010111000100000101001110010001011000011011122122111111212222111221121222212211112121222111122112111111121211222212111111111111111111111", "positions_angstrom": [[8.846, 10.409, 12.244], [8.244, 7.063, 5.014], [1.873, 1.411, 6.833], [3.29, 4.498, 11.822], [0.714, 7.517, 12.233], [2.05, 6.227, 10.02], [1.326, 9.439, 7.102], [7.29, 6.343, 10.774], [10.09, 2.698, 9.506], [7.905, 9.722, 8.309], [4.791, 4.276, 12.437], [9.821, 8.393, 6.292], [6.026, 7.366, 10.697], [2.36, 3.283, 12.383], [4.308, 3.884, 6.222], [2.808, 0.841, 11.394], [5.724, 3.219, 10.075], [9.495, 9.501, 8.639], [7.973, 9.884, 5.098], [5.726, 4.216, 5.499], [7.394, 2.097, 5.366], [3.8, 10.243, 7.327], [10.121, 4.543, 12.124], [7.485, 3.846, 7.415], [7.526, 5.925, 9.209], [7.238, 3.66, 5.802], [0.405, 1.994, 6.582], [1.08, 2.58, 10.15], [7.058, 4.946, 11.564], [1.698, 5.361, 7.569], [6.476, 8.718, 14.074], [2.68, 9.256, 7.95], [3.394, 4.132, 10.243], [3.213, 9.833, 10.93], [9.128, 2.003, 10.624], [7.784, 0.582, 7.428], [1.443, 4.853, 6.038], [3.001, 4.612, 5.528], [2.87, 5.921, 12.472], [8.394, 4.509, 5.024], [8.338, 4.94, 8.273], [3.43, 1.327, 7.222], [1.965, 6.646, 8.508], [0.536, 7.417, 8.565], [6.156, 8.986, 10.887], [4.382, 4.26, 7.826], [9.5, 4.246, 9.267], [0.031, 8.687, 7.695], [7.431, 8.528, 7.27], [2.413, 9.594, 9.525], [4.797, 9.798, 10.632], [7.861, 7.914, 14.506], [0.649, 3.451, 5.945], [0.347, 5.81, 5.235], [7.148, 9.609, 9.738], [4.195, 2.248, 6.135], [9.213, 5.822, 5.55], [9.158, 5.789, 7.177], [6.105, 3.608, 11.64], [9.852, 1.128, 5.702], [6.532, 9.073, 12.486], [1.729, 2.034, 11.567], [8.248, 0.815, 5.874], [3.086, 7.684, 7.889], [8.273, 8.459, 5.855], [10.147, 2.132, 7.978], [2.236, 7.429, 12.804], [4.352, 3.364, 9.197], [3.798, 1.894, 8.695], [9.383, 1.383, 12.136], [2.979, 8.687, 12.049], [5.274, 7.84, 14.724], [9.105, 1.024, 21.71], [5.181, 9.86, 22.411], [6.397, 10.068, 14.971], [3.907, 2.718, 23.609], [5.38, 6.181, 22.099], [10.2, 10.242, 19.691], [9.506, 7.924, 21.174], [5.163, 0.682, 19.112], [0.578, 1.03, 17.333], [8.763, 1.278, 16.046], [1.023, 6.902, 17.142], [2.801, 7.743, 23.355], [0.522, 1.401, 12.444], [1.013, 4.394, 21.916], [5.274, 2.647, 22.068], [7.735, 0.981, 23.247], [0.343, 6.39, 21.898], [5.426, 2.933, 15.427], [7.22, 0.892, 18.85], [0.142, 1.317, 15.082], [2.561, 4.396, 23.218], [3.362, 9.698, 23.804], [8.762, 3.614, 21.378], [7.144, 6.889, 21.014], [10.442, 2.592, 22.176], [3.513, 7.997, 19.587], [5.98, 8.129, 22.9], [6.829, 5.968, 23.596], [3.767, 4.301, 21.573], [6.295, 4.366, 21.692], [4.928, 0.126, 17.208], [8.695, 9.502, 23.209], [1.106, 8.338, 22.446], [9.516, 4.337, 13.913], [1.028, 2.426, 20.288], [8.347, 6.346, 15.962], [9.052, 0.468, 17.866], [7.956, 7.602, 22.77], [8.733, 6.561, 18.07], [9.103, 2.65, 23.728], [1.063, 4.14, 17.794], [1.43, 2.726, 23.781], [1.531, 6.152, 23.66], [1.085, 0.735, 22.24], [3.293, 1.651, 18.654], [6.781, 6.561, 18.973], [7.467, 4.494, 18.993], [4.877, 6.356, 19.719], [10.192, 9.831, 21.647], [3.834, 7.771, 21.697], [9.185, 2.517, 18.756], [5.46, 8.736, 16.738], [6.118, 0.038, 23.986], [9.547, 4.518, 18.471], [2.09, 9.417, 19.077], [10.142, 6.166, 14.673], [4.853, 9.552, 20.198], [7.548, 2.74, 19.906], [1.484, 0.874, 19.108], [9.654, 9.157, 17.35], [7.867, 4.294, 23.094], [6.616, 8.451, 18.279], [6.398, 0.919, 21.682], [1.935, 6.84, 20.159], [10.34, 5.583, 19.965], [6.628, 2.733, 23.577], [9.259, 6.027, 23.106], [3.784, 0.921, 21.733], [3.986, 6.009, 23.618], [1.121, 5.208, 16.073], [2.66, 1.117, 23.379], [5.494, 2.548, 19.934], [7.643, 4.96, 14.591], [0.008, 6.069, 10.752], [3.83, 8.011, 17.509], [10.477, 9.867, 14.592], [10.452, 7.8, 18.904], [9.024, 2.208, 13.553], [3.06, 4.677, 15.841], [8.59, 7.102, 11.355], [6.619, 2.412, 12.526], [9.413, 4.682, 16.493], [3.412, 2.279, 16.283], [2.106, 0.836, 15.238], [0.557, 3.404, 14.905], [9.497, 8.567, 13.118], [2.279, 7.57, 14.398], [5.153, 5.276, 14.948], [6.982, 1.694, 14.594], [2.305, 4.436, 19.72], [1.614, 8.955, 16.084], [6.42, 6.338, 16.74]]}, "structure_after_r2SCAN": {"cell_angstrom": [10.5, 10.5, 29.0], "elements": "O O O Si O O O Si Si Si O O O O Si O O O O O O O O O O Si Si O O O Si Si O Si O O Si O O O Si Si Si O Si O O Si O O O O O O O O Si O Si O O Si Si O Si O Si Si O Si O O O Hf O O Hf O O Hf O O O Hf O O Hf Hf Hf O O Hf Hf O O O Hf Hf O O O O O O O Hf O Hf Hf Hf O O O O O O O Hf O O Hf O O Hf O Hf O O O Hf Hf O Hf O O O O O O O O Hf Hf O O Gd O O Gd O O O O O La O O Gd O La Gd La La O", "tags": "10011101101011011000001010011010111000100000101001110010001011000011011122122111111212222111221121222212211112121222111122112111111121211222212111111111111111111111", "positions_angstrom": [[8.773, 10.45, 12.143], [8.244, 7.063, 5.014], [1.873, 1.411, 6.833], [3.185, 4.572, 11.729], [0.669, 7.627, 12.061], [2.056, 6.215, 10.018], [1.326, 9.439, 7.102], [7.228, 6.448, 10.703], [10.056, 2.714, 9.485], [7.905, 9.722, 8.309], [4.714, 4.43, 12.293], [9.821, 8.393, 6.292], [5.948, 7.45, 10.618], [2.305, 3.344, 12.36], [4.308, 3.884, 6.222], [2.702, 0.863, 11.402], [5.709, 3.316, 10.0], [9.495, 9.501, 8.639], [7.973, 9.884, 5.098], [5.726, 4.216, 5.499], [7.394, 2.097, 5.366], [3.8, 10.243, 7.327], [10.021, 4.603, 12.059], [7.485, 3.846, 7.415], [7.532, 5.979, 9.162], [7.238, 3.66, 5.802], [0.405, 1.994, 6.582], [1.031, 2.602, 10.144], [7.007, 5.05, 11.49], [1.698, 5.361, 7.569], [6.271, 8.936, 13.903], [2.68, 9.256, 7.95], [3.3, 4.092, 10.184], [3.122, 9.881, 10.881], [9.036, 2.034, 10.539], [7.784, 0.582, 7.428], [1.443, 4.853, 6.038], [3.001, 4.612, 5.528], [2.792, 5.982, 12.45], [8.394, 4.509, 5.024], [8.338, 4.94, 8.273], [3.43, 1.327, 7.222], [1.965, 6.646, 8.508], [0.536, 7.417, 8.565], [6.036, 9.081, 10.769], [4.382, 4.26, 7.826], [9.491, 4.256, 9.238], [0.031, 8.687, 7.695], [7.431, 8.528, 7.27], [2.294, 9.618, 9.5], [4.666, 9.838, 10.422], [7.613, 8.068, 14.302], [0.649, 3.451, 5.945], [0.347, 5.81, 5.235], [7.093, 9.674, 9.686], [4.195, 2.248, 6.135], [9.213, 5.822, 5.55], [9.158, 5.789, 7.177], [6.035, 3.736, 11.555], [9.852, 1.128, 5.702], [6.322, 9.323, 12.342], [1.646, 2.081, 11.577], [8.248, 0.815, 5.874], [3.086, 7.684, 7.889], [8.273, 8.459, 5.855], [10.147, 2.132, 7.978], [2.14, 7.496, 12.722], [4.317, 3.368, 9.177], [3.798, 1.894, 8.695], [9.244, 1.445, 12.059], [2.962, 8.731, 12.013], [5.01, 8.1, 14.485], [8.768, 1.314, 21.358], [4.845, 10.15, 22.059], [6.252, 10.235, 14.878], [3.571, 3.008, 23.257], [5.044, 6.471, 21.746], [9.939, 10.543, 19.369], [9.167, 8.226, 20.842], [4.856, 0.969, 18.801], [0.339, 1.278, 17.062], [8.552, 1.579, 15.828], [0.706, 7.239, 16.822], [2.464, 8.033, 23.003], [0.389, 1.504, 12.427], [0.676, 4.684, 21.564], [4.938, 2.937, 21.716], [7.398, 1.271, 22.895], [0.007, 6.68, 21.546], [5.117, 3.206, 15.234], [6.9, 1.197, 18.506], [-0.05, 1.516, 14.892], [2.224, 4.686, 22.866], [3.025, 9.988, 23.452], [8.426, 3.902, 21.037], [6.829, 7.139, 20.679], [10.106, 2.882, 21.823], [3.207, 8.27, 19.271], [5.644, 8.419, 22.548], [6.493, 6.258, 23.244], [3.43, 4.591, 21.221], [5.959, 4.656, 21.339], [4.617, 0.335, 16.935], [8.358, 9.792, 22.857], [0.77, 8.628, 22.094], [9.265, 4.456, 13.801], [0.707, 2.72, 19.945], [8.029, 6.532, 15.69], [8.748, 0.764, 17.627], [7.619, 7.892, 22.418], [8.424, 6.768, 17.735], [8.767, 2.94, 23.376], [0.778, 4.51, 17.474], [1.093, 3.016, 23.429], [1.195, 6.442, 23.307], [0.748, 1.025, 21.888], [2.993, 1.924, 18.355], [6.468, 6.778, 18.68], [7.146, 4.754, 18.616], [4.556, 6.622, 19.406], [9.856, 10.121, 21.295], [3.498, 8.061, 21.345], [8.889, 2.814, 18.47], [5.251, 8.963, 16.511], [5.782, 0.328, 23.634], [9.281, 4.777, 18.134], [1.799, 9.665, 18.648], [9.829, 6.401, 14.362], [4.509, 9.84, 19.865], [7.225, 3.044, 19.563], [1.213, 1.148, 18.832], [9.157, 9.452, 17.102], [7.53, 4.584, 22.742], [6.339, 8.683, 18.077], [6.061, 1.209, 21.33], [1.624, 7.127, 19.84], [10.004, 5.867, 19.64], [6.292, 3.023, 23.225], [8.923, 6.317, 22.754], [3.448, 1.211, 21.381], [3.649, 6.299, 23.265], [0.898, 5.586, 15.751], [2.324, 1.407, 23.027], [5.178, 2.836, 19.598], [7.348, 5.107, 14.383], [-0.09, 6.124, 10.673], [3.588, 8.223, 17.213], [10.341, 10.046, 14.523], [10.092, 8.096, 18.575], [8.85, 2.343, 13.402], [2.811, 4.995, 15.648], [8.506, 7.222, 11.289], [6.49, 2.514, 12.422], [9.158, 4.904, 16.15], [3.078, 2.626, 16.03], [1.923, 1.067, 14.983], [0.373, 3.623, 14.742], [9.456, 8.614, 13.108], [2.038, 7.59, 14.319], [4.868, 5.532, 14.722], [6.718, 1.903, 14.517], [2.002, 4.746, 19.391], [1.598, 9.286, 15.937], [6.117, 6.632, 16.47]]}, "run_times": ["melt and quench of 2 cells with the learned potential PET-MAD, 64 runs (164 atoms): 2,233 to 5,214 s each on 4 vCPUs (AMD EPYC, Intel Xeon).", "r²SCAN relaxation in VASP, 128 runs (164 atoms): 1,324 to 6,794 s each on 16 vCPUs (AMD EPYC, Intel Xeon).", "HSE06 single point in VASP, 4 runs (164 atoms): 1,535 to 2,508 s each on 16 vCPUs (AMD EPYC)."]}